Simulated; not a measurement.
{"formula": "FeTi4(PO4)6", "space_group": "C2", "property": "Bader charges", "method": {"name": "r²SCAN+U (U = 2.5 eV on Fe and 1.4 eV on Ti), with Bader's analysis of the density", "program": "our DFT code", "known_error": "In our tests on over 100 crystals, our DFT code's and VASP's mean charges of an element differed by 0.01 e in the median, and by about 0.3 e at most, in perchlorates, where our DFT code's match a calculation with all the electrons."}, "notes": ["Sites are numbered by element in the order of the structure's list, and are given only where an element's atoms differ by 0.05 e or more.", "A Bader charge is not an oxidation state: in a salt it's usually smaller, and in an alloy it also counts how the atoms share the space.", "Our own script averages the atoms' charges, and gives any maximum of the density on a bond between two like atoms of a non-metal or metalloid to those atoms.", "The remaining notes are on the crystal's structure and ground state.", "In our tests on oxides, the gap in r²SCAN with a U missed measured ones by 0.5 eV on average, and was about as often too wide as too narrow.", "r²SCAN+U can choose the wrong magnetic order, or give one to a crystal that really has none.", "With a U, an order of the d orbitals can distort a crystal far more than it really does."], "caution": "The crystal's structure or ground state is in some doubt; see the notes after the results.", "structure": {"cell": {"a": 14.833, "b": 8.56, "c": 14.857, "beta": 109.3}, "sites": [["Fe", "4c", 0.1231, 0, 0.3732], ["Ti", "4c", 0.0522, 0.999, 0.1581], ["Ti", "4c", 0.0567, 0.5, 0.6677], ["Ti", "4c", 0.1957, 0.0016, 0.5843], ["Ti", "4c", 0.1957, 0.4991, 0.089], ["P", "2a", 0, 0.2886, 0], ["P", "2b", 0, 0.7885, 0.5], ["P", "4c", 0.102, 0.1381, 0.7432], ["P", "4c", 0.1088, 0.6501, 0.2558], ["P", "4c", 0.1438, 0.3571, 0.4998], ["P", "4c", 0.1448, 0.8548, 0.0007], ["P", "4c", 0.2475, 0.2111, 0.2579], ["O", "4c", 0.0098, 0.0511, 0.7415], ["O", "4c", 0.0134, 0.5879, 0.2573], ["O", "4c", 0.0167, 0.1835, 0.0886], ["O", "4c", 0.0383, 0.6895, 0.5888], ["O", "4c", 0.0554, 0.8874, 0.9131], ["O", "4c", 0.0679, 0.4176, 0.4113], ["O", "4c", 0.0792, 0.8961, 0.4853], ["O", "4c", 0.0843, 0.313, 0.7429], ["O", "4c", 0.0866, 0.3887, 0.0095], ["O", "4c", 0.1059, 0.8307, 0.2589], ["O", "4c", 0.1199, 0.0839, 0.6514], ["O", "4c", 0.1205, 0.3943, 0.5892], ["O", "4c", 0.1274, 0.5917, 0.1678], ["O", "4c", 0.1296, 0.9277, 0.0897], ["O", "4c", 0.1524, 0.1776, 0.4871], ["O", "4c", 0.1568, 0.6797, 0.0103], ["O", "4c", 0.1603, 0.1151, 0.2623], ["O", "4c", 0.1734, 0.5984, 0.7424], ["O", "4c", 0.1855, 0.0944, 0.8299], ["O", "4c", 0.1918, 0.6037, 0.3463], ["O", "4c", 0.2219, 0.3128, 0.17], ["O", "4c", 0.2241, 0.813, 0.6512], ["O", "4c", 0.2325, 0.9293, 0.9888], ["O", "4c", 0.2432, 0.4313, 0.5124]], "relaxed_in": "r²SCAN+U (U = 2.5 eV on Fe and 1.4 eV on Ti)", "starting_structure": "a calculated one from the Materials Project"}, "values": {"mean_charges_e": {"Fe": 1.58, "Ti": 2.51, "P": 3.91, "O": -1.46}, "charges_of_unlike_sites_e": {"Ti1": 2.49, "Ti2": 2.53, "Ti3": 2.48, "Ti4": 2.54, "O1": -1.5, "O2": -1.44, "O3": -1.42, "O4": -1.49, "O5": -1.42, "O6": -1.49, "O7": -1.5, "O8": -1.44, "O9": -1.44, "O10": -1.5, "O11": -1.43, "O12": -1.49, "O13": -1.48, "O14": -1.42, "O15": -1.5, "O16": -1.44, "O17": -1.5, "O18": -1.44, "O19": -1.48, "O20": -1.43, "O21": -1.48, "O22": -1.43, "O23": -1.44, "O24": -1.49}, "mean_basin_volumes_Å3": {"Fe": 11.1, "Ti": 6.7, "P": 2.8, "O": 15.7}}, "ground_state": {"method": "r²SCAN+U", "program": "our DFT code", "energy_above_hull_meV_per_atom": 0, "magnetic_order": "ferromagnetic", "kind_of_order_is_decided_in_this_method": false}, "notes_on_the_results": {"notes": ["The basins leave out 3% of the cell, where the density is under 0.001 electrons per bohr³.", "The remaining notes are on the crystal's structure and ground state.", "The crystal's relaxation began in space group R32 with 70 atoms in the primitive cell, and didn't keep that symmetry.", "The magnetic order is undecided, since the lowest states are too close to rank with confidence."]}, "run_times": {"this_property": ["Our DFT code, r²SCAN+U single point with Bader charges (70 atoms, 64 k-points, spin-polarised): 13 min on 16 vCPUs (Intel Xeon)."]}}